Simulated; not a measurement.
{"formula": "Ba2Ag2NiO2Se2", "space_group": "I4/mmm", "property": "Raman spectrum", "method": {"name": "harmonic modes at Γ, from force constants by displacements in r²SCAN", "program": "The DFT code, with our own scripts for the modes and their symmetries", "known_error": "In our tests on 11 magnets with a gap, ten of them with a U, half of 62 measured Raman lines were met within 1.2%, and nine in ten within 3.8%."}, "notes": ["The magnetic order has less symmetry than the atoms, and the modes are averaged over its domains, so any splitting that it causes is left out.", "Scattering by magnons is left out.", "The remaining notes are on the crystal's structure and ground state.", "r²SCAN can choose the wrong magnetic order, or give one to a crystal that really has none."], "caution": "Some of these results are doubtful; see the notes after them.", "values": {"lines_allowed_by_symmetry": 6, "strongest_line_cm-1": null, "strongest_line_percent_of_area": null, "strongest_line_efficiency_1e-9_per_cm_per_sr": null, "total_efficiency_1e-9_per_cm_per_sr": null, "lines": [{"frequency_cm-1": 64, "symmetry": "Eg", "kinetic_energy_and_motion": "Ba 41%, Se 31%, Ag 29%"}, {"frequency_cm-1": 71, "symmetry": "B1g", "kinetic_energy_and_motion": "Ag 100%"}, {"frequency_cm-1": 93, "symmetry": "Eg", "kinetic_energy_and_motion": "Ag 51%, Ba 48%"}, {"frequency_cm-1": 138, "symmetry": "A1g", "kinetic_energy_and_motion": "Ba 53%, Se 47%"}, {"frequency_cm-1": 146, "symmetry": "Eg", "kinetic_energy_and_motion": "Se 68%, Ag 20%"}, {"frequency_cm-1": 168, "symmetry": "A1g", "kinetic_energy_and_motion": "Se 53%, Ba 47%"}], "optical_modes_by_where_symmetry_allows_them": {"Raman": "2A1g + B1g + 3Eg", "infrared": "4A2u + 5Eu", "neither Raman nor infrared": "B2u"}}, "structure": {"cell": {"a": 4.218, "c": 20.013}, "sites": [["Ag", "4d", 0, 0.5, 0.25], ["Ba", "4e", 0, 0, 0.4143], ["Ni", "2a", 0, 0, 0], ["O", "4c", 0, 0.5, 0], ["Se", "4e", 0, 0, 0.161]], "relaxed_in": "r²SCAN", "starting_structure": "a calculated one from the Open Quantum Materials Database"}, "ground_state": {"method": "r²SCAN", "program": "dft", "energy_above_hull_meV_per_atom": 62, "magnetic_order": "antiferromagnetic"}, "notes_on_the_results": {"notes": ["The lines' areas aren't calculated. The DFT code gives a magnet's only in a GGA, and in PBEsol without a U this one has no gap, or almost none.", "The lowest frequency is too near zero to tell whether the crystal would distort, since for such a vibration a real one under 31 cm⁻¹ can't be told from an imaginary one.", "An imaginary mode, A2u at 13i cm⁻¹, isn't Raman-active, and so isn't among the lines.", "Its harmonic spectrum, by frozen waves, has a mode of 13i cm⁻¹ at Γ, so the crystal may distort at 0 K, and all of this is for the undistorted structure.", "The remaining notes are on the crystal's structure and ground state.", "Without a U, the gap in r²SCAN of a compound with moments on an open d shell can be several times too narrow."]}, "run_times": {"this_property": ["r²SCAN finite-difference Γ-point phonons with their ground state, 2 runs (18 atoms, spin-polarised): 32 min (160 k-points) and 67 min (400 k-points) on 16 vCPUs (AMD EPYC).", "PBEsol single point (18 atoms, 36 k-points, spin-polarised): 24 s on 4 vCPUs (AMD EPYC).", "Together these used 27 vCPU-hours."]}}